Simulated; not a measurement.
{"formula": "LaBiO2Te", "space_group": "I4mm", "property": "spin–orbit splittings at the band edges", "method": {"name": "r²SCAN with spin–orbit coupling", "program": "dft", "known_error": "In our tests on 11 semiconductors with no atom heavier than tellurium, r²SCAN's split-off energies were typically 5% under the measured ones (in Carrier and Wei, arXiv:cond-mat/0403409), while its gaps are usually too narrow, and its spin splittings have had only one test against measurement (Sakano et al., arXiv:1205.3005)."}, "notes": ["The bands, and so the gap, were made self-consistent with spin–orbit coupling, with no atom moved.", "Coordinates of k are in the reciprocal axes of the conventional cell.", "The remaining notes are on the crystal's structure and ground state.", "Without spin–orbit coupling, the gap in r²SCAN of a compound of Pb, Bi or Po can be far wider than the real one, as it is in PbTe and Bi₂Te₃.", "With spin–orbit coupling a gap in r²SCAN is usually too narrow, so it needn't be nearer the real one than the gap without."], "structure": {"cell": {"a": 4.068, "c": 12.886}, "sites": [["La", "2a", 0, 0, 0], ["Bi", "2a", 0, 0, 0.3128], ["O", "4b", 0, 0.5, 0.4005], ["Te", "2a", 0, 0, 0.6516]], "relaxed_in": "r²SCAN", "starting_structure": "a calculated one from the Open Quantum Materials Database"}, "values": {"r²SCAN_gap_without_the_coupling_eV": 1.15, "r²SCAN_gap_with_the_coupling_eV": 0.75, "valence_top_at": "Γ", "conduction_bottom_at": "near k = (0.01, 0, 1)", "valence_spin_splitting_meV": 0, "valence_spin_splitting_coefficient_α_eV_Å": "under 0.05", "conduction_spin_splitting_meV": 13, "conduction_spin_splitting_coefficient_α_eV_Å": 0.58}, "ground_state": {"method": "r²SCAN", "program": "dft", "energy_above_hull_meV_per_atom": 51, "magnetic_order": "none"}, "notes_on_the_results": {"notes": ["Without the coupling, neither edge is a threefold level that lies clear of the other bands, so no split-off energy is given.", "Spins at the valence edge: the band's two branches lie within 1 meV of each other. Near Γ they have no splitting that is linear in k, or one with a coefficient under 0.05 eV Å.", "Spins at the conduction edge: the band's two branches lie 13 meV apart. The edge lies 0.011 Å⁻¹ from the zone-boundary point k = (0, 0, 1), where time reversal makes them meet, and 2.9 meV lower than the band there. Near that point they part by 2αk, with a linear coefficient α of 0.58 eV Å across [0 0 1] and next to nothing along it. The spins circle round the point at right angles to k, in Rashba's pattern. Their component along any one axis makes up at most 50% of their squared length, with each direction of k weighted by its splitting squared. Rashba's pattern makes up 100% of the spins' squared length, with the same weights."]}, "run_times": {"this_property": ["r²SCAN+SOC single point with band energies (5 atoms, 100 k-points, with a search for the band edges over many further k-points): 10 s on 16 vCPUs (AMD EPYC)."]}}